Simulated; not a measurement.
{"formula": "K3Na3SrI8", "space_group": "R-3m", "property": "Bader charges", "method": {"name": "r²SCAN+rVV10, with Bader's analysis of the density", "program": "our DFT code", "known_error": "In our tests on over 100 crystals, our DFT code's and VASP's mean charges of an element differed by 0.01 e in the median, and by about 0.3 e at most, in perchlorates, where our DFT code's match a calculation with all the electrons."}, "notes": ["A Bader charge is not an oxidation state: in a salt it's usually smaller, and in an alloy it also counts how the atoms share the space.", "Our own script averages the atoms' charges, and gives any maximum of the density on a bond between two like atoms of a non-metal or metalloid to those atoms.", "The values leave out spin–orbit coupling.", "The remaining notes are on the crystal's structure and ground state.", "The gap of a halide in r²SCAN+rVV10 is typically 25 to 35% too narrow, by our tests.", "With spin–orbit coupling a gap in r²SCAN+rVV10 is usually too narrow, so it needn't be nearer the real one than the gap without."], "structure": {"cell": {"a": 9.315, "c": 23.951}, "sites": [["K", "9d", 0.5, 0, 0.5], ["Na", "9e", 0.5, 0, 0], ["Sr", "3a", 0, 0, 0], ["I", "6c", 0, 0, 0.2583], ["I", "18h", 0.1691, 0.8309, 0.0761]], "relaxed_in": "r²SCAN+rVV10", "starting_structure": "a calculated one from the Alexandria database"}, "values": {"mean_charges_e": {"K": 0.82, "Na": 0.87, "Sr": 1.54, "I": -0.83}, "mean_basin_volumes_Å3": {"K": 22.5, "Na": 10.4, "Sr": 20.4, "I": 58.7}}, "ground_state": {"method": "r²SCAN+rVV10", "program": "our DFT code", "energy_above_hull_meV_per_atom": 14, "magnetic_order": "none"}, "run_times": {"this_property": ["Our DFT code, r²SCAN+rVV10 single point with Bader charges (15 atoms, 4×4×4 k-mesh): 71 s on 4 vCPUs (Intel Xeon)."]}}